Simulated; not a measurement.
{"formula": "LaBiO4", "space_group": "C2/c", "property": "point defect", "of": {"defect": "F on O's site", "site": ["O", "8f", 0.159, 0.2882, 0.6624]}, "method": {"name": "r²SCAN supercell at one k-point, searched from several starting structures in PBEsol, corrected for its size, and set against HSE06's band edges", "program": "VASP 6.6.1, with our DFT code for the band edges and the permittivity, and pydefect 0.10.1 for the correction", "known_error": "Twenty donors' levels were 0.15 eV from measured ones on average, but the seven deeper than 0.1 eV were 0.4 off and the worst 1.4; formation energies were 0.5 eV off for Schottky and Frenkel pairs, nearly all in halides, and a like calculation of neutral oxygen vacancies was 0.8 eV off."}, "notes": ["Charges from +1 to −1 were calculated, in a supercell of 60 atoms whose images lie 10.5 Å apart. There, at one mean-value k-point, away from Γ, VASP relaxed twelve defect structures with PBEsol, and then, with r²SCAN, the best at each charge that the defect held. A relaxation stops, often at its first step in the second functional, once it is predicted to gain under 4 meV more in the first or 8 meV in the second, and that gain is counted. One that runs out of steps may have up to 50 meV left. The size correction (after Kumagai and Oba) uses a static permittivity of 14 to 22 by axis. Of two sites it is on the one that is lowest at a charge of +1, by 0.30 eV in PBEsol. Its other charges were started only there, and on another site its levels may differ.", "Only the nearest neighbours are listed, so longer bonds may be left out. In such a compound of Bi, HSE06's gap may be too wide as well as too narrow, and the levels' depths err with it. The edges' error also passes into the formation energies of charged states, and of those with a shallow or localised carrier.", "The remaining notes are on the crystal's structure and ground state.", "The gap in r²SCAN is typically 20 to 30% too narrow, by our tests."], "caution": "Some of these results are doubtful; see the notes after them.", "structure": {"cell": {"a": 7.433, "b": 11.575, "c": 5.333, "beta": 128.98}, "sites": [["La", "4e", 0, 0.139, 0.25], ["Bi", "4e", 0, 0.5952, 0.25], ["O", "8f", 0.159, 0.2882, 0.6624], ["O", "8f", 0.2306, 0.4706, 0.2215]], "relaxed_in": "r²SCAN", "starting_structure": "a calculated one from the Open Quantum Materials Database"}, "values": {"host_band_gap_eV": 2.45, "stable_charges": [1, -1], "further_charges_may_be_stable": true, "transition_levels": [{"charges": "+1/-1", "above_valence_band_eV": 1.98, "below_conduction_band_eV": 0.48}], "formation_energy_with_fermi_level_at_valence_band_top_eV": {"+1": -1.34, "-1": 2.61}, "formation_energy_with_fermi_level_in_mid_gap_eV": -0.12, "growth_for_these_energies": {"chemical_potentials_from_elements_at_0_K_eV": {"F": -2.83, "O": 0.0}, "in_equilibrium_with": ["solid BiO₂ from the Materials Project", "solid La₃BiO₇ from Alexandria", "solid LaOF from the Materials Project"]}}, "ground_state": {"method": "r²SCAN", "program": "our DFT code", "energy_above_hull_meV_per_atom": 18, "magnetic_order": "none"}, "notes_on_the_results": {"notes": ["Aligned by the mean electrostatic potential, HSE06's valence-band top lies 0.79 eV below r²SCAN's, and its conduction-band bottom 0.27 eV above r²SCAN's, whose gap is 1.40 eV with the supercell's settings. These values leave out spin–orbit coupling, which widens the ground state's gap by 0.03 eV. Unless it is said below, a deep level stays put while those edges move, so its depth changes by that edge's shift.", "The level (+1/−1) is where those two charges cross, but the charge 0 may be stable between them, since the search for a trapped electron found only one that has at most a quarter of its orbital on any one atom, and whose depth this method can't give. Such a carrier can still be a small polaron that one atom shares with its neighbours. By r²SCAN or r²SCAN+rVV10, with the self-interaction taken out, most that we examined had over two thirds of their orbital on seven atoms. The charge of −1 may not be stable at all, since the state at a charge of 0 may lie lower.", "At a charge of +1, it has 1 Bi at 2.21 Å and 2 La at 2.52 Å, where O had 1 Bi at 2.03 Å and 2 La at 2.43 Å. At a charge of −1, it has 2 La at 2.39 Å, 1 Bi at 2.39 Å and 3 O at 2.72 to 2.86 Å, where O had 1 Bi at 2.03 Å, 2 La at 2.43 Å and 1 O at 3.04 Å, and lies 0.3 Å off the site.", "By these energies the crystal can't form from O₂ at 1000 K and 1 bar (−1.10 eV for O), so the growth that needs the least of that gas is taken, whether or not it is the best.", "These further numbers aren't settled. A state at a charge of 0 isn't counted, since a carrier might trap itself more deeply. If it is counted, then by r²SCAN's own states, at +1, 0 and −1, the metastable (+1/0) lies 0.45 eV below the conduction-band bottom. At a charge of 0 the search for a trapped electron found one that is bound by 0.61 eV, but only 24% of it lies on its leading atom. The distortion that traps the electron costs 0.85 eV, so that its light would peak at 1.00 eV.", "With the Fermi level less than 1.34 eV above the valence-band top its energy is below zero, so it would form until it had pushed the Fermi level back.", "The remaining notes are on the crystal's structure and ground state.", "The crystal lies 18 meV per atom above another structure of this formula, one from our own calculations in space group P2_1/c."]}, "run_times": {"this_property": ["Our DFT code, r²SCAN single point (12 atoms, 48 k-points): 10 s on 4 vCPUs (AMD EPYC).", "Our DFT code, HSE06 single point with band energies (12 atoms, 90 k-points, bands at 1 k-point): 98 s on 16 vCPUs (AMD EPYC).", "Our DFT code, r²SCAN single point with band energies (12 atoms, 128 k-points, bands at 4 k-points): 13 s on 4 vCPUs (AMD EPYC).", "Our DFT code, r²SCAN DFPT Γ-point phonons, permittivity and Born charges with their ground state (12 atoms, 90 k-points, further k-points of its own for the field's response): 91 s on 16 vCPUs (AMD EPYC).", "pydefect, finite-size charge corrections, 14 runs: 2 to 5 s each on 4 vCPUs, summing to 38 s.", "Its runs, timed or not, include those on the perfect crystal, and any on an element, but not those behind its hull of competing phases."]}}